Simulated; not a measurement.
{"material": "amorphous SiO₂/largely crystalline HfO₂ with an oxide layer of 75% Sr and 25% Zr", "family": "dipole layers between amorphous silica and largely crystalline hafnia", "design": {"dopant": "Sr", "codopant": "Zr", "share": 25}, "added_cations_1e14_per_cm2": {"Sr": 5.44, "Zr": 1.81}, "method": "Learned potentials made this structure. NEP89 quenched the two films, and PET-MAD relaxed them, and then, with every mass set to 25 u, melted the middle of the stack at 5000 K, held it at 3200 K for 4.5 ps, cooled it to 1400 K in 9 ps and then to 100 K, and relaxed it. r²SCAN at 500 eV (PAW, Γ point, dipole correction) then relaxed it for up to 12 steps, towards 0.12 eV/Å. Atoms tagged 0 stayed where the potentials put them, and those tagged 2 moved as one body. The undoped stacks' and crystalline oxides' values were calculated beforehand in the DFT code, with the same PAW files. A threshold shift is the vacuum step of a blank, which is the same stack with a layer of HfO₂, less this stack's.", "check_against_measurements": "This method missed its check: for six elements, differences between mean shifts were 0.32 V off, where 0.25 was allowed and predicting no change gives 0.44. That supports a large change's direction, and not its size. The other quantities are unchecked. Measured with Sr alone, in other stacks: the most negative of five caps of unknown dose (Kirsch et al., Applied Physics Letters, 2008), whose shifts were 0.25 to 0.6 V in size (Sivasubramani et al., VLSI Symposium 2007). No measured shift was compared for Zr.", "limits": "There is no silicon channel, gate metal or fixed charge, and the layer was put at the interface by hand. The potentials have no explicit long-range electrostatics. PET-MAD's energies favour large dipoles more than r²SCAN's do, so it probably exaggerates differences between layers. The slab's free faces can set its gap. The melt's height is fixed by an assumed volume for each oxide, which the added thickness mostly repeats.", "note": "This is one small glass. Its step scatters from glass to glass by 0.6 to 1.2 V, depending on the layer, so only the mean of many is a prediction. A state's shares are as the DFT code divides it among the atoms, and another division would give other shares.", "zero_of_the_shifts": "The blank only adds HfO₂ to HfO₂, which should shift nothing, yet its vacuum step lies 0.26 ± 0.05 V from that of the stack with no layer, for an unknown cause. So the zero of these shifts is unsure by about that much, and those from the blank were mostly more negative than the measured ones.", "threshold_shift_of_all_cells_V": {"mean": -1.057, "standard_error": 0.075, "cells": 128, "mean_from_the_stack_with_no_layer": -0.793}, "r2SCAN": {"vacuum_step_hafnia_less_silica_eV": 0.113, "slab_gap_eV": 3.932, "highest_filled_state_shares": {"Si": 0.0, "O": 0.9, "Hf": 0.03, "Sr": 0.06, "Zr": 0.01}, "lowest_empty_state_shares": {"Si": 0.21, "O": 0.7, "Hf": 0.01, "Sr": 0.07, "Zr": 0.01}, "threshold_shift_V": -1.509, "largest_force_left_eV_per_angstrom": 0.1, "dopants": {"Sr": {"effective_coordination_number": 4.72, "oxygen_bond_angstrom": 2.46, "share_of_its_oxygens_on_Si": 0.59, "share_of_its_oxygens_on_Hf": 0.37}, "Zr": {"effective_coordination_number": 5.12, "oxygen_bond_angstrom": 2.058, "share_of_its_oxygens_on_Si": 0.27, "share_of_its_oxygens_on_Hf": 0.64}}, "Si_O_Si_bridges": 45, "oxygens_on_one_Si": 7, "O_O_bonds": 0}, "structure_from_the_learned_potentials": {"cell_angstrom": [10.5, 10.5, 29.0], "elements": "Si O O Si O O O O O O O O O O Si O O O O Si O Si O Si O O O Si O O Si O Si Si O O O O O Si O O Si Si Si Si Si O O O O O O Si Si O O O Si Si Si Si O O O O O O Si Si O O O O Hf O O Hf Hf O O Hf O O O O O Hf Hf O O Hf Hf O O Hf O O O O O Hf O O O Hf Hf Hf O O Hf O O O Hf O O O O O O O O Hf O Hf Hf Hf Hf O O O O O O O O Hf Hf Hf Hf O O O Sr Zr O O Zr O O Sr O Sr O O O Sr Sr O Sr O", "tags": "100111110011010010000000101011011001100100010100000110010011110011111001221221222221111112221121211121212221121212221122112211212111221212221111111111111111111111", "positions_angstrom": [[5.918, 5.889, 9.851], [6.033, 1.217, 6.372], [3.886, 8.082, 8.688], [2.404, 2.482, 11.62], [1.616, 1.296, 12.352], [0.668, 6.288, 12.075], [9.757, 0.023, 12.781], [7.232, 5.02, 10.394], [4.447, 2.524, 8.099], [1.002, 2.716, 5.336], [0.386, 2.915, 16.079], [0.139, 0.763, 9.277], [8.086, 0.843, 8.058], [1.46, 7.907, 9.854], [3.244, 1.565, 8.629], [6.092, 9.52, 7.904], [1.505, 3.813, 11.447], [9.304, 9.105, 8.107], [6.905, 5.936, 6.101], [1.547, 9.244, 5.939], [5.449, 5.414, 8.351], [9.769, 4.477, 8.568], [0.288, 3.91, 7.468], [2.596, 6.413, 6.062], [10.028, 8.333, 11.406], [10.462, 9.365, 5.66], [8.455, 10.14, 10.327], [6.982, 0.121, 7.075], [4.704, 5.578, 10.907], [7.554, 8.876, 12.241], [2.14, 1.703, 5.95], [9.423, 4.361, 11.826], [4.162, 6.48, 12.16], [4.805, 9.402, 8.875], [7.857, 9.764, 6.006], [8.943, 3.395, 9.419], [2.848, 7.289, 11.824], [8.753, 5.523, 7.878], [1.642, 5.239, 5.464], [4.053, 3.821, 13.853], [5.622, 3.816, 6.2], [9.032, 7.354, 6.043], [8.516, 5.862, 6.314], [8.985, 9.535, 11.74], [4.952, 2.414, 6.548], [0.876, 0.04, 13.117], [9.152, 8.893, 6.472], [4.192, 6.049, 6.043], [2.104, 0.169, 5.398], [2.278, 7.878, 5.357], [9.487, 4.816, 5.453], [3.022, 1.972, 10.186], [1.501, 9.1, 12.646], [5.515, 5.344, 6.715], [2.284, 7.912, 8.44], [5.317, 9.604, 10.44], [2.138, 6.531, 7.617], [2.01, 1.713, 7.586], [9.282, 0.126, 8.963], [1.263, 7.818, 11.534], [0.344, 4.94, 11.275], [8.194, 3.763, 10.857], [3.814, 0.082, 8.466], [1.738, 9.137, 7.543], [0.085, 5.346, 9.701], [7.45, 2.592, 11.555], [6.41, 7.383, 9.825], [3.806, 2.88, 12.446], [5.903, 9.04, 11.945], [0.465, 4.179, 5.878], [3.65, 2.209, 5.601], [5.484, 10.346, 12.781], [7.214, 10.117, 23.598], [1.966, 3.106, 23.616], [7.47, 8.349, 19.521], [1.966, 10.111, 23.603], [4.409, 6.603, 23.664], [2.376, 8.446, 19.512], [5.838, 3.106, 22.124], [9.653, 3.11, 23.662], [7.213, 3.113, 23.592], [0.593, 10.111, 22.132], [9.655, 6.613, 23.655], [3.546, 4.884, 18.038], [3.448, 0.089, 16.268], [8.608, 10.095, 19.934], [8.506, 4.131, 16.928], [4.657, 3.19, 18.559], [7.474, 4.792, 19.569], [1.966, 6.613, 23.614], [4.409, 3.101, 23.659], [0.595, 3.112, 22.14], [2.088, 4.908, 19.515], [8.776, 1.217, 17.954], [9.978, 4.861, 21.846], [4.915, 9.982, 17.733], [2.002, 8.359, 21.652], [0.868, 10.178, 20.052], [6.122, 10.07, 19.86], [3.364, 10.257, 19.33], [7.25, 8.36, 21.647], [10.286, 6.853, 18.048], [9.976, 8.362, 21.84], [3.362, 6.667, 19.766], [2.005, 4.863, 21.659], [8.508, 8.361, 23.229], [3.258, 1.354, 23.237], [7.336, 1.316, 19.47], [6.109, 6.559, 19.984], [7.252, 4.869, 21.643], [2.164, 1.441, 19.517], [4.409, 10.103, 23.662], [6.149, 8.233, 18.053], [9.655, 10.111, 23.655], [8.505, 1.361, 23.226], [7.249, 1.362, 21.64], [0.15, 6.89, 16.117], [8.579, 3.157, 19.549], [9.977, 1.364, 21.842], [4.722, 1.354, 21.84], [3.629, 8.183, 17.735], [7.872, 5.838, 14.835], [4.727, 4.857, 21.849], [3.258, 8.353, 23.238], [6.095, 3.077, 20.065], [4.835, 6.564, 18.252], [8.505, 4.861, 23.229], [9.995, 10.149, 18.512], [5.839, 10.107, 22.129], [0.53, 4.902, 18.12], [5.751, 1.48, 18.072], [3.024, 3.051, 14.853], [2.002, 1.366, 21.652], [4.725, 8.355, 21.846], [0.842, 1.129, 17.88], [7.215, 6.612, 23.608], [8.876, 8.541, 17.871], [0.596, 6.612, 22.137], [5.844, 6.607, 22.134], [3.261, 4.854, 23.242], [9.959, 3.044, 17.921], [8.577, 6.432, 19.198], [0.802, 3.047, 19.855], [5.283, 7.633, 12.519], [10.087, 4.938, 14.936], [1.986, 1.698, 16.074], [1.172, 0.225, 14.7], [3.354, 3.149, 20.046], [6.722, 4.789, 15.893], [6.107, 10.01, 16.169], [0.964, 8.596, 18.036], [8.702, 7.333, 9.68], [5.525, 3.604, 14.542], [7.347, 8.092, 15.784], [3.084, 2.197, 17.742], [3.881, 5.386, 13.391], [6.112, 4.66, 18.06], [2.084, 8.521, 15.768], [5.197, 1.02, 14.765], [0.862, 6.715, 19.918], [5.563, 1.556, 11.003], [5.553, 6.346, 16.268]]}, "structure_after_r2SCAN": {"cell_angstrom": [10.5, 10.5, 29.0], "elements": "Si O O Si O O O O O O O O O O Si O O O O Si O Si O Si O O O Si O O Si O Si Si O O O O O Si O O Si Si Si Si Si O O O O O O Si Si O O O Si Si Si Si O O O O O O Si Si O O O O Hf O O Hf Hf O O Hf O O O O O Hf Hf O O Hf Hf O O Hf O O O O O Hf O O O Hf Hf Hf O O Hf O O O Hf O O O O O O O O Hf O Hf Hf Hf Hf O O O O O O O O Hf Hf Hf Hf O O O Sr Zr O O Zr O O Sr O Sr O O O Sr Sr O Sr O", "tags": "100111110011010010000000101011011001100100010100000110010011110011111001221221222221111112221121211121212221121212221122112211212111221212221111111111111111111111", "positions_angstrom": [[5.921, 5.992, 9.809], [6.033, 1.217, 6.372], [3.886, 8.082, 8.688], [2.389, 2.601, 11.543], [1.559, 1.47, 12.302], [0.714, 6.401, 12.011], [9.653, 0.212, 12.59], [7.227, 5.134, 10.39], [4.447, 2.524, 8.099], [1.002, 2.716, 5.336], [0.161, 3.185, 15.671], [0.1, 0.756, 9.333], [8.086, 0.843, 8.058], [1.366, 7.953, 9.789], [3.244, 1.565, 8.629], [6.092, 9.52, 7.904], [1.51, 3.929, 11.317], [9.304, 9.105, 8.107], [6.905, 5.936, 6.101], [1.547, 9.244, 5.939], [5.449, 5.414, 8.351], [9.769, 4.477, 8.568], [0.288, 3.91, 7.468], [2.596, 6.413, 6.062], [9.957, 8.396, 11.41], [10.462, 9.365, 5.66], [8.353, 10.115, 10.256], [6.982, 0.121, 7.075], [4.677, 5.778, 10.838], [7.491, 9.006, 12.281], [2.14, 1.703, 5.95], [9.44, 4.514, 11.792], [4.105, 6.696, 12.06], [4.805, 9.402, 8.875], [7.857, 9.764, 6.006], [8.927, 3.442, 9.457], [2.839, 7.568, 11.701], [8.753, 5.523, 7.878], [1.642, 5.239, 5.464], [3.917, 4.063, 13.657], [5.622, 3.816, 6.2], [9.032, 7.354, 6.043], [8.516, 5.862, 6.314], [8.903, 9.605, 11.69], [4.952, 2.414, 6.548], [0.745, 0.218, 12.977], [9.152, 8.893, 6.472], [4.192, 6.049, 6.043], [2.104, 0.169, 5.398], [2.278, 7.878, 5.357], [9.487, 4.816, 5.453], [3.0, 1.983, 10.159], [1.415, 9.292, 12.525], [5.515, 5.344, 6.715], [2.284, 7.912, 8.44], [5.3, 9.672, 10.418], [2.138, 6.531, 7.617], [2.01, 1.713, 7.586], [9.262, 0.115, 8.96], [1.215, 7.964, 11.47], [0.366, 5.059, 11.212], [8.184, 3.885, 10.882], [3.814, 0.082, 8.466], [1.738, 9.137, 7.543], [0.085, 5.413, 9.638], [7.426, 2.746, 11.616], [6.432, 7.472, 9.691], [3.804, 3.057, 12.276], [5.853, 9.214, 11.944], [0.465, 4.179, 5.878], [3.65, 2.209, 5.601], [5.455, 10.56, 12.698], [6.97, 10.439, 23.125], [1.722, 3.428, 23.143], [7.273, 8.642, 19.065], [1.722, 10.433, 23.13], [4.165, 6.925, 23.192], [2.145, 8.753, 19.07], [5.594, 3.428, 21.651], [9.409, 3.432, 23.189], [6.969, 3.436, 23.119], [0.349, 10.434, 21.659], [9.411, 6.935, 23.182], [3.33, 5.195, 17.561], [3.3, 0.399, 15.872], [8.37, 10.416, 19.444], [8.337, 4.558, 16.608], [4.44, 3.514, 18.108], [7.273, 5.105, 19.108], [1.722, 6.935, 23.141], [4.166, 3.423, 23.186], [0.351, 3.435, 21.668], [1.888, 5.228, 19.053], [8.573, 1.555, 17.488], [9.735, 5.183, 21.373], [4.74, 10.252, 17.378], [1.758, 8.681, 21.179], [0.627, 10.483, 19.588], [5.884, 10.399, 19.362], [3.138, 10.567, 18.915], [7.006, 8.683, 21.174], [10.071, 7.169, 17.596], [9.733, 8.684, 21.367], [3.141, 6.965, 19.312], [1.761, 5.186, 21.186], [8.264, 8.684, 22.756], [3.014, 1.676, 22.764], [7.124, 1.652, 18.988], [5.891, 6.855, 19.532], [7.008, 5.191, 21.17], [1.955, 1.744, 19.088], [4.165, 10.426, 23.189], [5.952, 8.498, 17.63], [9.411, 10.434, 23.182], [8.261, 1.683, 22.753], [7.005, 1.684, 21.167], [-0.038, 7.213, 15.672], [8.365, 3.458, 19.127], [9.734, 1.686, 21.369], [4.478, 1.676, 21.368], [3.439, 8.501, 17.327], [7.722, 6.136, 14.379], [4.483, 5.18, 21.376], [3.014, 8.675, 22.765], [5.876, 3.4, 19.593], [4.634, 6.863, 17.816], [8.261, 5.183, 22.756], [9.77, 10.459, 18.037], [5.596, 10.429, 21.656], [0.354, 5.23, 17.658], [5.551, 1.831, 17.573], [2.819, 3.342, 14.571], [1.758, 1.688, 21.179], [4.482, 8.677, 21.374], [0.638, 1.428, 17.469], [6.971, 6.934, 23.135], [8.67, 8.838, 17.403], [0.352, 6.934, 21.664], [5.6, 6.93, 21.662], [3.017, 5.176, 22.769], [9.78, 3.369, 17.522], [8.371, 6.76, 18.777], [0.574, 3.365, 19.381], [5.239, 7.803, 12.491], [9.932, 5.228, 14.558], [1.775, 1.942, 15.732], [0.894, 0.372, 14.56], [3.136, 3.481, 19.599], [6.584, 5.149, 15.515], [5.988, 10.284, 15.865], [0.759, 8.904, 17.578], [8.718, 7.341, 9.671], [5.387, 3.883, 14.317], [7.196, 8.413, 15.297], [2.873, 2.493, 17.339], [3.698, 5.615, 13.226], [5.893, 4.992, 17.618], [1.959, 8.749, 15.383], [5.149, 1.394, 14.615], [0.64, 7.046, 19.452], [5.587, 1.685, 10.892], [5.382, 6.689, 15.819]]}, "run_times": ["melt and quench of 2 cells with the learned potential PET-MAD, 64 runs (162 atoms): 3,407 to 6,170 s each on 4 vCPUs (AMD EPYC).", "r²SCAN relaxation, 128 runs (162 atoms): 111 to 1,262 s each on 16 vCPUs (AMD EPYC, Intel Xeon).", "HSE06 single point, 4 runs (162 atoms): 439 to 702 s each on 16 vCPUs (AMD EPYC)."]}